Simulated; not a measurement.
{"step": "CH2CH(C)O* + O* → CHCH(C)O* + OH*", "face": "Rh(211)", "about": "Part of a network of reactions for the thermal atomic layer deposition of Rh on itself. The slab was cut from the crystal at rev-vdW-DF2's lattice (a = 3.811 Å), and is 8.4 Å thick, with its lowest 50% of atoms held. It has (111) terraces three atoms wide, between (100) steps. In rev-vdW-DF2's tests of this slab with Cl, CO and an adatom, a finer k-mesh than the energies' moved an energy of adsorption by up to 0.02 eV (1.3%), a wider cell (where the site was the same) by 0.006 eV (0.4%), and more held layers by 0.03 eV (1.7%), where the percentages are of those energies' mean size. The clean slab has no moment in rev-vdW-DF2, but r²SCAN+rVV10 has a magnetic state that is 2 meV an atom lower, which isn't used.", "method": "Plane-wave PAW DFT in our DFT code. rev-vdW-DF2 made the structures and vibrations, from starts that learned potentials proposed, and r²SCAN+rVV10, optB88-vdW and RPBE are single points on those structures. optB88-vdW is close kin to rev-vdW-DF2, so their agreement shows little, and RPBE has no dispersion, so it binds large fragments too weakly. A star marks what is adsorbed. Each fragment is alone in its cell on a clean face, where a film that grows is crowded and rough. Energies are electronic, with no zero-point energy unless they say so. The slab is Rh72, with its lowest 36 atoms held, in a cell of 1.07 nm² by 25 Å, with a dipole correction. Its k-mesh is 2×2 shifted for structures and 3×3 for energies, which are extrapolated from a Gaussian smearing of 0.2 eV. Each energy had a search for lower electronic states. rev-vdW-DF2's also tested for a magnet, and the other methods have spin only where it found one. Wavenumbers are with the slab held still, so by the reduced mass the stretch of a bond to one of its atoms is too low, by up to about half where that atom is much the lighter. Reactants and products are each at their lowest found, and apart, from runs that aren't among those timed here. Atoms count as bonded within 1.22 times the sum of their covalent radii plus 0.1 Å, and hollows of different stacking aren't told apart.", "search": "The learned potential PET-MAD began 18 scans and 40 guesses with the bonds half made, and refined the lowest, which it also tried at 24 other places. Another learned potential climbed from 32 copies of the lowest tops. DFT tried 3 of the lowest paths, and a lower one may exist. Moves between sites and conformers are taken to be faster than the step. One calculator jumped between all these structures, which is the likely cause of any warning on its trajectory's energy.", "known_errors": ["Against 15 barriers of small molecules on Ru, Rh, Ir and NiAl, derived from measurements (three are those of functionals that match molecular beams, one of them RPBE), the mean absolute error was 0.41 eV (46% of the mean size) in rev-vdW-DF2, 0.50 (55%) in r²SCAN+rVV10, 0.35 (39%) in optB88-vdW and 0.16 (18%) in RPBE. On average rev-vdW-DF2 put the 7 from the gas 0.56 eV (77%) too low, the 5 splittings on the surface 0.29 eV (31%) too low and the 3 recombinations 0.28 eV (22%) too high. In rev-vdW-DF2, 29 differences between them of over 0.2 eV (0.87 on average) were 58% off, and 86% had the right sign. So rev-vdW-DF2 missed our pass mark (0.2 eV and 25%, with differences under 50% off and 85% right in sign). RPBE met it. Trends between faces are barely tested. No measured case had a halogen, a precursor or a large ligand, or was on Mo or a silicide.", "A random 162 steps were searched again on PET-MAD alone, about three times as hard and from another seed. In rev-vdW-DF2 its top was over 0.1 eV lower (about 14% of a typical barrier) in 24, and that much higher in 11. Only 10 of the lower ones were converged saddles that lead to the products, and those were at most 0.5 eV lower.", "As a test of the program alone, VASP made r²SCAN+rVV10 single points on the same structures for 1099 steps of smaller fragments without spin. Its barriers differed from our DFT code's by a mean 0.004 eV (0.6% of their mean size), and by at most 0.03."], "outcome": "The top is a saddle that was converged on DFT's forces, with a negative curvature along its mode. DFT relaxations from its two sides gave the structures before and after it. Those could stop at 0.05 eV/Å, so either may be a shelf and no true minimum.", "top_above_the_reactants_eV": {"rev-vdW-DF2": 1.56, "r²SCAN+rVV10": 1.6, "optB88-vdW": 1.66, "RPBE": 1.82, "range": "0.26 eV, 16% of their mean size (0.10 eV without RPBE)"}, "reaction_energy_eV": {"rev-vdW-DF2": 0.1, "r²SCAN+rVV10": 0.04, "optB88-vdW": 0.14, "RPBE": 0.22, "range": "0.18 eV, 144% of their mean size (0.10 eV without RPBE)", "signs": "agree"}, "rates": {"about": "By transition-state theory, at kT/h over the highest in free energy of the top and the two sides, with no tunnelling, diffusion or count of equivalent paths. Where two fragments meet, a constant is per site, and is to be multiplied by both coverages. The adsorbate's atoms vibrate harmonically on a rigid slab, with imaginary modes and those under 50 cm⁻¹ raised to that, which understates the entropy of what is loosely bound.", "°C": [200, 300, 400], "forward": {"rev-vdW-DF2_zero_point_change_to_the_top_eV": -0.21, "rev-vdW-DF2_prefactor_over_the_top_at_300_°C_per_s": "8.4e+12", "log10_rate_constant_per_s": {"rev-vdW-DF2": [-1.5, 1.0, 2.9], "r²SCAN+rVV10": [-2.0, 0.7, 2.5], "optB88-vdW": [-2.7, 0.1, 2.1], "RPBE": [-4.3, -1.3, 0.9], "range": [2.8, 2.3, 2.0], "range_without_RPBE": [1.2, 0.9, 0.8]}}, "backward": {"rev-vdW-DF2_zero_point_change_to_the_top_eV": -0.18, "rev-vdW-DF2_prefactor_over_the_top_at_300_°C_per_s": "5.8e+12", "log10_rate_constant_per_s": {"rev-vdW-DF2": [-0.9, 1.5, 3.2], "r²SCAN+rVV10": [-2.0, 0.6, 2.5], "optB88-vdW": [-1.6, 1.0, 2.8], "RPBE": [-2.4, 0.3, 2.2], "range": [1.5, 1.2, 1.0], "range_without_RPBE": [1.1, 0.9, 0.7]}}}, "in_rev-vdW-DF2": {"apart": {"CH2CH(C)O*": "C to 3 Rh; C to 1 Rh; O to 1 Rh", "O*": "O to 2 Rh", "CHCH(C)O*": "C to 3 Rh; C to 2 Rh; O to 1 Rh", "OH*": "O to 2 Rh"}, "along_the_path": {"before": {"eV_against_the_top_on_the_structures_mesh": -1.03, "parting_C4–H5_Å": 1.1, "forming_H5–O8_Å": 2.88, "bonded": "C to 3 Rh; C to 1 Rh; O to 1 Rh; O to 2 Rh"}, "top": {"eV_against_the_top_on_the_structures_mesh": 0.0, "parting_C4–H5_Å": 1.37, "forming_H5–O8_Å": 1.36, "bonded": "C to 3 Rh; C to 2 Rh; O to 1 Rh; O to 2 Rh"}, "after": {"eV_against_the_top_on_the_structures_mesh": -1.22, "parting_C4–H5_Å": 3.15, "forming_H5–O8_Å": 0.98, "bonded": "C to 3 Rh; C to 2 Rh; O to 1 Rh; O to 2 Rh"}}, "at_the_top": {"bonds_to_the_slab_Å": {"C1–Rh(s)": [1.97, 1.99, 2.0], "C4–Rh(s)": [2.16, 2.2], "O7–Rh(s)": [1.97], "O8–Rh(s)": [1.97, 1.98]}, "own_bonds_Å": {"C1–C2": 1.53, "C2–H3": 1.11, "C2–C4": 1.58, "C4–H5": 1.37, "C4–H6": 1.11, "C2–O7": 1.4}, "bader_charge_e": -1.43, "bader_charges_e": {"C1": -0.34, "C2": 0.58, "H3": 0.05, "C4": -0.4, "H5": 0.36, "H6": 0.06, "O7": -0.93, "O8": -0.82}, "work_function_eV": {"clean": 5.15, "with_it": 5.25}, "d_band_centre_of_the_bonded_atoms_when_clean_eV": -1.75, "largest_move_of_a_slab_atom_Å": 0.16, "wavenumbers_cm-1": "1508i 125 179 279 309 368 401 411 473 474 509 559 620 650 787 898 931 984 1037 1121 1233 1239 2859 2881", "structure_Å": "C1 0.00 0.00 0.21; C2 0.20 -1.04 1.31; H3 0.42 -0.58 2.29; C4 1.52 -1.67 0.73; H5 1.58 -3.03 0.91; H6 2.40 -1.53 1.40; O7 -0.87 -1.92 1.49; O8 1.48 -4.35 1.22; Rh(s) -0.72 -0.79 -1.44; Rh(s) -0.36 1.79 -0.58; Rh(s) 1.83 0.05 -0.60; Rh(s) 1.43 -2.49 -1.27; Rh(s) -2.08 -2.50 0.05; Rh(s) 2.14 -5.85 0.11; Rh(s) -0.11 -4.30 0.06"}}, "run_times": ["a search for a fragment's poses with the learned potential PET-MAD (79 atoms): 458 s on 16 vCPUs (AMD EPYC).", "a search for a step's saddles with the learned potential PET-MAD (80 atoms): 1,224 s on 16 vCPUs (AMD EPYC).", "rev-vdW-DF2 search for a saddle and its ends in our DFT code, with the learned potential PET-MAD choosing the steps (80 atoms): 882 s on 16 vCPUs (AMD EPYC).", "rev-vdW-DF2 relaxation of a slab in our DFT code (72 atoms): 34 s on 16 vCPUs (AMD EPYC).", "rev-vdW-DF2 single point on a slab in our DFT code, with a search for lower electronic states, 3 runs (72 to 80 atoms): 25 to 472 s each on 16 vCPUs (AMD EPYC, Intel Xeon).", "r²SCAN+rVV10 single point on a slab in our DFT code, with a search for lower electronic states, 2 runs (72 to 80 atoms): 122 to 328 s each on 16 vCPUs (AMD EPYC).", "optB88-vdW single point on a slab in our DFT code, with a search for lower electronic states, 2 runs (72 to 80 atoms): 38 to 72 s each on 16 vCPUs (AMD EPYC).", "RPBE single point on a slab in our DFT code, with a search for lower electronic states, 2 runs (72 to 80 atoms): 29 to 44 s each on 16 vCPUs (AMD EPYC).", "searches for saddles and their ends with a learned potential, and not DFT (80 atoms): 20 s on one shared H100.", "rev-vdW-DF2 force constants of an adsorbate by finite differences in our DFT code, 2 runs (80 atoms): 357 to 1,414 s each on 16 vCPUs (AMD EPYC, Intel Xeon)."]}